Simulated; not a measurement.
{"material": "Si₀.₈₄₃₇₅Ge₀.₁₅₆₂₅/Si₀.₁₈₇₅Ge₀.₈₁₂₅ on Si₀.₅Ge₀.₅(001)", "family": "junctions of silicon, germanium and tin", "design": {"substrate": "Si0.5Ge0.5", "face": "001", "first": "Si0.84375Ge0.15625", "second": "Si0.1875Ge0.8125"}, "junction": "Si₀.₈₄₃₇₅Ge₀.₁₅₆₂₅/Si₀.₁₈₇₅Ge₀.₈₁₂₅ on Si₀.₅Ge₀.₅(001)", "substrate": "Si0.5Ge0.5", "face": "001", "method": "VASP. Each layer is strained to the substrate's lattice and relaxed in r²SCAN+rVV10. Its band edges are HSE06's, plus the shift that spin–orbit coupling gives the valence edge in r²SCAN. A superlattice of the two, relaxed in r²SCAN, lines them up. An alloy's conduction edge is the centre of its lowest unfolded valley. Its valence edge comes from the centre of its cell's three top levels, split again by the standard three-band formula, with its parents' calculated splitting under this strain and the cell's own strength of spin–orbit coupling.", "check_against_measurements": {"summary": "Against 19 measured junctions on (001), the barrier for holes missed by 0.10 eV on average, which passed narrowly. Most were measured by only one laboratory each, 17 have pure silicon as one side, and only three differ in tin, by up to 10%. The four barriers for electrons all join silicon to alloys with at most 35% germanium, so those in germanium-rich or tin alloys are unchecked, as are junctions of germanium with its tin alloys, the (110) face and the gaps.", "properties": {"barrier for holes": {"bar": "met", "least_change_taken_as_resolved": "0.2 eV"}, "barrier for electrons": {"bar": "missed, with only four measured junctions against the six needed, though those were 0.05 eV off on average", "least_change_taken_as_resolved": "0.2 eV"}}}, "limits": "The atoms are at rest and the interfaces abrupt. Each layer is taken as coherent and uniform, whether or not it could be grown so. This method's gaps are mostly too small, by up to about 0.3 eV in cubic III–V compounds, 0.5 in cubic II–VI ones and 0.9 in ZnO, so it can close a narrow gap that is really open. Against the centre of the top levels in cells of 256 atoms, in r²SCAN without spin–orbit coupling, an alloy's valence edge was mostly within 0.04 eV, but up to 0.12 too low in alloys of very unlike anions, whose highest, partly localised level lay up to 0.18 above it. The small cell also mixes the valleys, so the conduction edge can lie 0.3 eV above the cell's lowest level, and is then uncertain by about 0.1.", "definition": "A barrier is the step in energy that a carrier meets in passing from the first layer into the second, as the mean of the superlattice's two interfaces. For electrons it is the second layer's conduction edge less the first's, and for holes the first layer's valence edge less the second's.", "barriers_eV": {"HSE06": {"electrons": 0.482, "holes": -0.444}, "HSE06 with spin–orbit coupling": {"electrons": 0.482, "holes": -0.519}}, "alignment_as_calculated": "of type II, with electrons in the first layer and holes in the second, whose edges lie 0.33 eV apart", "first_layer": {"material": "Si0.84375Ge0.15625", "cell": "one special quasirandom structure of 32 atoms", "unstrained_a_by_Vegards_law_A": 5.466, "mean_strain_in_plane_percent": 1.37, "strain_along_growth_axis_percent": -1.19, "mean_tensile_stress_in_plane_GPa": 2.5, "mean_bond_lengths_A": {"Ge–Ge": 2.448, "Si–Ge": 2.402, "Si–Si": 2.369}, "band_gap_eV": {"HSE06": 0.857, "HSE06 with spin–orbit coupling": 0.849}, "HSE06_valleys_above_conduction_edge_eV": {"Δ": [0.24, 0.24, 0.0], "X": [0.32, 0.32, 0.14], "L": [0.93, 0.93, 0.93, 0.94], "Γ": [2.2]}, "splitting_of_top_two_valence_bands_from_its_parents_under_this_strain_eV": 0.153, "small_cells_own_highest_level_above_the_valence_edge_eV": 0.002, "structure_before_relaxing": {"cell_A": [[7.836, 0.0, 0.0], [0.0, 7.836, 0.0], [0.0, 0.0, 10.793]], "symbols": ["Si", "Si", "Si", "Si", "Si", "Si", "Si", "Si", "Si", "Si", "Si", "Ge", "Si", "Si", "Si", "Ge", "Ge", "Si", "Si", "Si", "Si", "Si", "Si", "Si", "Si", "Ge", "Si", "Si", "Si", "Si", "Si", "Ge"], "positions_A": [[0.0, 0.0, 0.675], [1.959, 0.0, 2.024], [1.959, 1.959, 3.373], [0.0, 1.959, 4.722], [0.0, 0.0, 6.071], [1.959, 0.0, 7.42], [1.959, 1.959, 8.769], [0.0, 1.959, 10.118], [0.0, 3.918, 0.675], [1.959, 3.918, 2.024], [1.959, 5.877, 3.373], [0.0, 5.877, 4.722], [0.0, 3.918, 6.071], [1.959, 3.918, 7.42], [1.959, 5.877, 8.769], [0.0, 5.877, 10.118], [3.918, 0.0, 0.675], [5.877, 0.0, 2.024], [5.877, 1.959, 3.373], [3.918, 1.959, 4.722], [3.918, 0.0, 6.071], [5.877, 0.0, 7.42], [5.877, 1.959, 8.769], [3.918, 1.959, 10.118], [3.918, 3.918, 0.675], [5.877, 3.918, 2.024], [5.877, 5.877, 3.373], [3.918, 5.877, 4.722], [3.918, 3.918, 6.071], [5.877, 3.918, 7.42], [5.877, 5.877, 8.769], [3.918, 5.877, 10.118]]}, "structure_after_relaxing": {"cell_A": [[7.836, 0.0, 0.0], [0.0, 7.836, 0.0], [0.0, 0.0, 10.802]], "symbols": ["Si", "Si", "Si", "Si", "Si", "Si", "Si", "Si", "Si", "Si", "Si", "Ge", "Si", "Si", "Si", "Ge", "Ge", "Si", "Si", "Si", "Si", "Si", "Si", "Si", "Si", "Ge", "Si", "Si", "Si", "Si", "Si", "Ge"], "positions_A": [[0.001, 0.025, 0.696], [1.938, 0.01, 2.05], [1.956, 1.961, 3.391], [0.003, 1.959, 4.738], [0.003, 0.028, 6.097], [1.963, 0.011, 7.422], [1.959, 1.96, 8.773], [0.004, 1.957, 10.124], [0.024, 3.894, 0.675], [1.962, 3.906, 2.029], [1.979, 5.874, 3.359], [0.004, 5.878, 4.736], [-0.0, 3.891, 6.09], [1.959, 3.908, 7.415], [1.954, 5.877, 8.726], [0.004, 5.881, 10.122], [3.918, 0.03, 0.691], [5.898, 0.01, 2.052], [5.881, 1.937, 3.412], [3.915, 1.955, 4.731], [3.915, 0.004, 6.076], [5.874, 0.011, 7.423], [5.877, 1.964, 8.779], [3.914, 1.98, 10.103], [3.894, 3.889, 0.668], [5.874, 3.906, 2.03], [5.857, 5.897, 3.38], [3.915, 5.881, 4.728], [3.918, 3.914, 6.069], [5.877, 3.908, 7.416], [5.882, 5.874, 8.732], [3.914, 5.854, 10.099]]}}, "second_layer": {"material": "Si0.1875Ge0.8125", "cell": "one special quasirandom structure of 32 atoms", "unstrained_a_by_Vegards_law_A": 5.609, "mean_strain_in_plane_percent": -1.21, "strain_along_growth_axis_percent": 0.76, "mean_tensile_stress_in_plane_GPa": -1.8, "mean_bond_lengths_A": {"Ge–Ge": 2.43, "Si–Ge": 2.392, "Si–Si": 2.352}, "band_gap_eV": {"HSE06": 0.895, "HSE06 with spin–orbit coupling": 0.812}, "HSE06_valleys_above_conduction_edge_eV": {"Δ": [0.0, 0.0, 0.17], "X": [0.12, 0.13, 0.26], "L": [0.12, 0.14, 0.14, 0.13], "Γ": [0.69]}, "splitting_of_top_two_valence_bands_from_its_parents_under_this_strain_eV": 0.088, "small_cells_own_highest_level_above_the_valence_edge_eV": -0.002, "structure_before_relaxing": {"cell_A": [[7.836, 0.0, 0.0], [0.0, 7.836, 0.0], [0.0, 0.0, 11.347]], "symbols": ["Ge", "Ge", "Si", "Ge", "Si", "Ge", "Ge", "Ge", "Ge", "Ge", "Ge", "Ge", "Si", "Ge", "Ge", "Ge", "Ge", "Si", "Ge", "Ge", "Ge", "Ge", "Ge", "Ge", "Ge", "Ge", "Si", "Ge", "Ge", "Si", "Ge", "Ge"], "positions_A": [[0.0, 0.0, 0.709], [1.959, 0.0, 2.128], [1.959, 1.959, 3.546], [0.0, 1.959, 4.964], [0.0, 0.0, 6.383], [1.959, 0.0, 7.801], [1.959, 1.959, 9.22], [0.0, 1.959, 10.638], [0.0, 3.918, 0.709], [1.959, 3.918, 2.128], [1.959, 5.877, 3.546], [0.0, 5.877, 4.964], [0.0, 3.918, 6.383], [1.959, 3.918, 7.801], [1.959, 5.877, 9.22], [0.0, 5.877, 10.638], [3.918, 0.0, 0.709], [5.877, 0.0, 2.128], [5.877, 1.959, 3.546], [3.918, 1.959, 4.964], [3.918, 0.0, 6.383], [5.877, 0.0, 7.801], [5.877, 1.959, 9.22], [3.918, 1.959, 10.638], [3.918, 3.918, 0.709], [5.877, 3.918, 2.128], [5.877, 5.877, 3.546], [3.918, 5.877, 4.964], [3.918, 3.918, 6.383], [5.877, 3.918, 7.801], [5.877, 5.877, 9.22], [3.918, 5.877, 10.638]]}, "structure_after_relaxing": {"cell_A": [[7.836, 0.0, 0.0], [0.0, 7.836, 0.0], [0.0, 0.0, 11.303]], "symbols": ["Ge", "Ge", "Si", "Ge", "Si", "Ge", "Ge", "Ge", "Ge", "Ge", "Ge", "Ge", "Si", "Ge", "Ge", "Ge", "Ge", "Si", "Ge", "Ge", "Ge", "Ge", "Ge", "Ge", "Ge", "Ge", "Si", "Ge", "Ge", "Si", "Ge", "Ge"], "positions_A": [[-0.031, -0.001, 0.736], [1.955, 0.026, 2.148], [1.949, 1.962, 3.551], [0.018, 1.96, 4.969], [-0.001, 0.001, 6.344], [1.93, -0.004, 7.742], [1.951, 1.955, 9.179], [-0.014, 1.957, 10.603], [-0.001, 3.917, 0.717], [1.955, 3.89, 2.148], [1.95, 5.873, 3.55], [-0.034, 5.878, 4.969], [-0.029, 3.919, 6.361], [1.932, 3.922, 7.744], [1.952, 5.881, 9.179], [-0.004, 5.878, 10.602], [3.95, -0.001, 0.737], [5.882, -0.025, 2.149], [5.886, 1.933, 3.524], [3.898, 1.961, 4.922], [3.917, 0.001, 6.345], [5.904, 0.005, 7.741], [5.885, 1.986, 9.148], [3.931, 1.957, 10.592], [3.919, 3.917, 0.718], [5.881, 3.945, 2.149], [5.887, 5.902, 3.525], [3.952, 5.878, 4.922], [3.948, 3.919, 6.361], [5.904, 3.915, 7.742], [5.886, 5.851, 9.148], [3.924, 5.878, 10.591]]}}, "superlattice_before_relaxing": {"cell_A": [[7.836, 0.0, 0.0], [0.0, 7.836, 0.0], [0.0, 0.0, 33.158]], "symbols": ["Si", "Si", "Si", "Si", "Si", "Si", "Si", "Si", "Si", "Si", "Si", "Ge", "Si", "Si", "Si", "Ge", "Ge", "Si", "Si", "Si", "Si", "Si", "Si", "Si", "Si", "Ge", "Si", "Si", "Si", "Si", "Si", "Ge", "Si", "Si", "Si", "Si", "Si", "Si", "Si", "Ge", "Ge", "Si", "Si", "Si", "Si", "Ge", "Si", "Si", "Ge", "Ge", "Si", "Ge", "Si", "Ge", "Ge", "Ge", "Ge", "Ge", "Ge", "Ge", "Si", "Ge", "Ge", "Ge", "Ge", "Si", "Ge", "Ge", "Ge", "Ge", "Ge", "Ge", "Ge", "Ge", "Si", "Ge", "Ge", "Si", "Ge", "Ge", "Ge", "Ge", "Si", "Ge", "Ge", "Ge", "Ge", "Ge", "Ge", "Si", "Ge", "Ge", "Ge", "Ge", "Si", "Ge"], "positions_A": [[0.001, 0.025, 0.696], [1.938, 0.01, 2.05], [1.956, 1.961, 3.391], [0.003, 1.959, 4.738], [0.003, 0.028, 6.097], [1.963, 0.011, 7.422], [1.959, 1.96, 8.773], [0.004, 1.957, 10.124], [0.024, 3.894, 0.675], [1.962, 3.906, 2.029], [1.979, 5.874, 3.359], [0.004, 5.878, 4.736], [7.836, 3.891, 6.09], [1.959, 3.908, 7.415], [1.954, 5.877, 8.726], [0.004, 5.881, 10.122], [3.918, 0.03, 0.691], [5.898, 0.01, 2.052], [5.881, 1.937, 3.412], [3.915, 1.955, 4.731], [3.915, 0.004, 6.076], [5.874, 0.011, 7.423], [5.877, 1.964, 8.779], [3.914, 1.98, 10.103], [3.894, 3.889, 0.668], [5.874, 3.906, 2.03], [5.857, 5.897, 3.38], [3.915, 5.881, 4.728], [3.918, 3.914, 6.069], [5.877, 3.908, 7.416], [5.882, 5.874, 8.732], [3.914, 5.854, 10.099], [0.001, 0.025, 11.498], [1.938, 0.01, 12.852], [1.956, 1.961, 14.193], [0.003, 1.959, 15.54], [0.024, 3.894, 11.477], [1.962, 3.906, 12.831], [1.979, 5.874, 14.161], [0.004, 5.878, 15.538], [3.918, 0.03, 11.493], [5.898, 0.01, 12.854], [5.881, 1.937, 14.214], [3.915, 1.955, 15.533], [3.894, 3.889, 11.47], [5.874, 3.906, 12.832], [5.857, 5.897, 14.182], [3.915, 5.881, 15.53], [7.805, 7.835, 16.939], [1.955, 0.026, 18.351], [1.949, 1.962, 19.754], [0.018, 1.96, 21.172], [7.835, 0.001, 22.547], [1.93, 7.832, 23.945], [1.951, 1.955, 25.382], [7.823, 1.957, 26.805], [7.835, 3.917, 16.92], [1.955, 3.89, 18.351], [1.95, 5.873, 19.753], [7.802, 5.878, 21.172], [7.808, 3.919, 22.564], [1.932, 3.922, 23.947], [1.952, 5.881, 25.382], [7.832, 5.878, 26.805], [3.95, 7.835, 16.94], [5.882, 7.811, 18.352], [5.886, 1.933, 19.727], [3.898, 1.961, 21.125], [3.917, 0.001, 22.548], [5.904, 0.005, 23.944], [5.885, 1.986, 25.35], [3.931, 1.957, 26.795], [3.919, 3.917, 16.921], [5.881, 3.945, 18.352], [5.887, 5.902, 19.728], [3.952, 5.878, 21.124], [3.948, 3.919, 22.564], [5.904, 3.915, 23.945], [5.886, 5.851, 25.351], [3.924, 5.878, 26.794], [7.805, 7.835, 28.243], [1.955, 0.026, 29.655], [1.949, 1.962, 31.058], [0.018, 1.96, 32.475], [7.835, 3.917, 28.224], [1.955, 3.89, 29.654], [1.95, 5.873, 31.057], [7.802, 5.878, 32.475], [3.95, 7.835, 28.243], [5.882, 7.811, 29.655], [5.886, 1.933, 31.03], [3.898, 1.961, 32.428], [3.919, 3.917, 28.224], [5.881, 3.945, 29.655], [5.887, 5.902, 31.031], [3.952, 5.878, 32.428]]}, "superlattice_after_relaxing": {"cell_A": [[7.836, 0.0, 0.0], [0.0, 7.836, 0.0], [0.0, 0.0, 33.158]], "symbols": ["Si", "Si", "Si", "Si", "Si", "Si", "Si", "Si", "Si", "Si", "Si", "Ge", "Si", "Si", "Si", "Ge", "Ge", "Si", "Si", "Si", "Si", "Si", "Si", "Si", "Si", "Ge", "Si", "Si", "Si", "Si", "Si", "Ge", "Si", "Si", "Si", "Si", "Si", "Si", "Si", "Ge", "Ge", "Si", "Si", "Si", "Si", "Ge", "Si", "Si", "Ge", "Ge", "Si", "Ge", "Si", "Ge", "Ge", "Ge", "Ge", "Ge", "Ge", "Ge", "Si", "Ge", "Ge", "Ge", "Ge", "Si", "Ge", "Ge", "Ge", "Ge", "Ge", "Ge", "Ge", "Ge", "Si", "Ge", "Ge", "Si", "Ge", "Ge", "Ge", "Ge", "Si", "Ge", "Ge", "Ge", "Ge", "Ge", "Ge", "Si", "Ge", "Ge", "Ge", "Ge", "Si", "Ge"], "positions_A": [[0.001, 0.001, 0.717], [1.938, -0.002, 2.064], [1.956, 1.964, 3.387], [0.006, 1.959, 4.74], [0.004, 0.03, 6.1], [1.963, 0.011, 7.423], [1.959, 1.96, 8.772], [0.005, 1.957, 10.123], [0.018, 3.919, 0.684], [1.964, 3.92, 2.028], [1.98, 5.872, 3.377], [0.003, 5.877, 4.746], [7.837, 3.889, 6.095], [1.959, 3.908, 7.417], [1.955, 5.877, 8.725], [0.005, 5.879, 10.121], [3.918, 0.008, 0.709], [5.898, 0.009, 2.066], [5.88, 1.939, 3.421], [3.913, 1.956, 4.734], [3.914, 0.006, 6.079], [5.874, 0.012, 7.424], [5.878, 1.964, 8.779], [3.914, 1.981, 10.1], [3.899, 3.913, 0.672], [5.872, 3.908, 2.04], [5.857, 5.897, 3.392], [3.916, 5.881, 4.739], [3.918, 3.913, 6.074], [5.878, 3.907, 7.417], [5.882, 5.873, 8.731], [3.914, 5.853, 10.097], [0.001, 0.025, 11.495], [1.939, 0.013, 12.847], [1.957, 1.954, 14.203], [-0.006, 1.953, 15.532], [0.026, 3.893, 11.477], [1.963, 3.902, 12.836], [1.984, 5.879, 14.152], [0.007, 5.881, 15.515], [3.918, 0.03, 11.488], [5.898, 0.01, 12.848], [5.879, 1.936, 14.207], [3.923, 1.947, 15.531], [3.892, 3.888, 11.469], [5.873, 3.905, 12.827], [5.853, 5.897, 14.175], [3.912, 5.887, 15.518], [7.816, 7.857, 16.942], [1.957, 0.028, 18.361], [1.952, 1.965, 19.754], [0.016, 1.962, 21.166], [7.834, 0.0, 22.542], [1.929, 7.832, 23.941], [1.95, 1.954, 25.381], [7.821, 1.957, 26.806], [7.835, 3.894, 16.914], [1.959, 3.888, 18.343], [1.949, 5.869, 19.75], [7.799, 5.876, 21.166], [7.806, 3.919, 22.561], [1.931, 3.923, 23.944], [1.951, 5.882, 25.381], [7.83, 5.878, 26.807], [3.938, 7.833, 16.931], [5.878, 7.813, 18.34], [5.882, 1.932, 19.719], [3.899, 1.962, 21.124], [3.918, -0.001, 22.543], [5.905, 0.004, 23.942], [5.885, 1.987, 25.348], [3.933, 1.958, 26.793], [3.918, 3.919, 16.894], [5.876, 3.942, 18.34], [5.886, 5.902, 19.716], [3.953, 5.876, 21.118], [3.95, 3.92, 22.563], [5.904, 3.915, 23.943], [5.886, 5.85, 25.349], [3.925, 5.877, 26.793], [7.801, 7.835, 28.246], [1.958, 0.025, 29.646], [1.953, 1.954, 31.049], [0.027, 1.951, 32.472], [7.835, 3.918, 28.228], [1.955, 3.892, 29.659], [1.955, 5.882, 31.055], [7.81, 5.887, 32.473], [3.953, 7.836, 28.241], [5.879, 7.81, 29.664], [5.884, 1.936, 31.038], [3.892, 1.976, 32.436], [3.919, 3.917, 28.227], [5.881, 3.948, 29.661], [5.882, 5.901, 31.046], [3.945, 5.864, 32.447]]}, "run_times": ["r²SCAN+rVV10 relaxation of a strained layer in VASP, 2 runs (32 atoms): 821 to 4,463 s each on 16 vCPUs (AMD EPYC, Intel Xeon).", "r²SCAN and HSE06 levels of a strained layer in VASP, 2 runs (32 atoms): 625 to 2,096 s each on 16 vCPUs (AMD EPYC, Intel Xeon).", "r²SCAN levels of a strained layer, without and with spin–orbit coupling, in VASP, 2 runs (32 atoms): 342 to 582 s each on 16 vCPUs (AMD EPYC, Intel Xeon).", "r²SCAN relaxation of the superlattice in VASP (96 atoms): 486 s on 60 vCPUs (AMD EPYC)."]}